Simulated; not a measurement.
{"formula": "ScRhIn2", "space_group": "Cmcm", "property": "relaxed structure and formation energy", "method": {"name": "r²SCAN", "program": "dft", "known_error": "On alloys and other crystals with few anions or none in our tests, it missed measured formation enthalpies by 0.05 eV per atom and volumes by 1.5% on average. Its competing phases and elements may have used any of our builds. Put on one zero, their energies agreed within 0.13 meV per atom in nine of ten, but about one magnetic run in fifty ended in another state."}, "notes": ["A learned potential took the relaxation's first steps, and DFT finished it. No distortion of lower symmetry was looked for, except any that an order of spins or orbitals brings, so the crystal may be unstable against one.", "The hull is built from a list of measured and predicted phases of these elements, in the same method. Most of those were relaxed by a learned potential and then loosely by DFT, which in a few left the potential's cell as it was.", "In our tests the cohesive energies of 22 transition metals missed by 0.4 eV per atom on average, and a compound carries its elements' errors in proportion.", "The states at the Fermi level are averaged over about 0.1 eV.", "The formation energy is relative to hcp Sc (ferromagnetic in r²SCAN, unlike the real metal; the moments lower that metal by about 40 meV per Sc atom), fcc Rh and tetragonal In.", "Our list of phases has no other structure of this formula, so none was compared."], "structure": {"cell": {"a": 3.716, "b": 10.033, "c": 8.664}, "sites": [["Sc", "4c", 0, 0.0712, 0.25], ["Rh", "4c", 0, 0.7638, 0.25], ["In", "8f", 0, 0.3606, 0.0455]], "relaxed_in": "r²SCAN", "before_relaxation": {"source": "a calculated one from the Alexandria database", "space_group": "Cmcm", "cell": {"a": 3.707, "b": 10.145, "c": 8.749}, "sites": [["Sc", "4c", 0, 0.0697, 0.25], ["Rh", "4c", 0, 0.7622, 0.25], ["In", "8f", 0, 0.3616, 0.0452]]}}, "values": {"formation_energy_eV_per_atom": -0.629, "energy_above_hull_meV_per_atom": 44, "cohesive_energy_eV_per_atom": 4.2, "band_gap_eV": 0.0, "states_at_fermi_level_per_eV_per_atom": 0.49, "unenhanced_sommerfeld_coefficient_mJ_per_K2_per_mol_of_atoms": 1.16, "density_g_per_cm3": 7.76, "volume_Å3_per_atom": 20.19, "magnetic_order": "none", "dimensions_of_bonding": 3, "is_polar": false, "nearest_neighbours_Å": {"Sc–Rh": 2.68, "Rh–In": 2.75}, "neighbours": {"Sc": "3 Rh (2 at 2.68 and 1 at 3.08 Å, the nearest two 88° apart) and 10 In (4 at 3.24, 4 at 3.32 and 2 at 3.40 Å)", "Rh": "3 Sc (2 at 2.68 and 1 at 3.08 Å) and 6 In (4 at 2.75 and 2 at 2.85 Å)", "In": "3 Rh (2 at 2.75 and 1 at 2.85 Å), 3 In (1 at 2.91 and 2 at 3.00 Å) and 5 Sc (2 at 3.24, 2 at 3.32 and 1 at 3.40 Å)"}, "shortest_distances_of_other_pairs_Å": {"Sc–Sc": 3.72, "Rh–Rh": 3.72}, "lowest_mixture_of_other_formulas": [{"formula": "Sc3Rh2In4", "space_group": "P-6", "share_of_atoms": 0.45, "formation_energy_eV_per_atom": -0.726, "structure_is_by_analogy": true}, {"formula": "ScRhIn5", "space_group": "P4/mmm", "share_of_atoms": 0.35, "formation_energy_eV_per_atom": -0.459, "structure_is_by_analogy": true}, {"formula": "ScRh2In", "space_group": "Fm-3m", "share_of_atoms": 0.2, "formation_energy_eV_per_atom": -0.926, "structure_is_from": "the Materials Project"}], "energy_above_that_mixture_meV_per_atom": 44}, "notes_on_the_results": {"notes": ["No lower state came from starting with parallel or opposed spins."]}, "run_times": {"relaxation_and_ground_state": ["The learned potential PET-MAD, first guess at the structure, which DFT may not use (8 atoms): 15 s on 4 vCPUs (AMD EPYC).", "r²SCAN single point, 7 runs (8 atoms): from 8 s (192 k-points, light settings) to 32 s (192 k-points, spin-polarised, light settings) on 4 vCPUs, summing to 2.2 min.", "r²SCAN single point, 4 runs (16 atoms, 96 k-points, spin-polarised, light settings): 8 to 24 s each on 16 vCPUs, summing to 69 s.", "r²SCAN relaxation, 2 runs (8 atoms): 7 s (240 k-points, 6 steps) and 8 s (600 k-points, 5 steps) on 16 vCPUs (AMD EPYC).", "r²SCAN single point with band energies (8 atoms, 288 k-points, bands at 238 k-points): 6 s on 16 vCPUs (AMD EPYC).", "Together these used 34 vCPU-minutes."]}}